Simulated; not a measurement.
{"series": "SiH(CH3)2*, on the clean faces of conductors", "what_changes": "the face", "about": "These values are gathered from the members' own records, and the series may have further members that aren't given here. A pair of members is compared in the methods that have both. The methods disagree on it if two put it in opposite orders, each by more than any stated margin, and it's otherwise too close to tell if one is within that margin. Signs are counted likewise. A percentage is null where the mean size is within the margin. Agreement between methods doesn't show that they're right.", "quantities": [{"quantity": "the energy of 2 CH4(g) + SiH4(g) → SiH(CH3)2* + 2.5 H2(g), in eV", "methods_and_checks": ["Plane-wave PAW DFT. rev-vdW-DF2 made the structures and vibrations, from starts that learned potentials proposed, and r²SCAN+rVV10, optB88-vdW and RPBE are single points on those structures. optB88-vdW is close kin to rev-vdW-DF2, so their agreement shows little, and RPBE has no dispersion, so it binds large fragments too weakly. A star marks what is adsorbed. Each fragment is alone in its cell on a clean face, where a film that grows is crowded and rough. Energies are electronic, with no zero-point energy unless they say so. Against 9 binding energies of H, O and small molecules on Ru, Rh and Ir, derived from measurements, the mean absolute error was 0.33 eV (29% of the mean size) in rev-vdW-DF2, 0.49 (43%) in r²SCAN+rVV10, 0.33 (29%) in optB88-vdW and 0.29 (25%) in RPBE. In rev-vdW-DF2, all of them were too strong. RPBE's error is mostly that of NH₃ and two alkanes, which it binds too weakly or not at all. In rev-vdW-DF2, 7 differences between them of over 0.2 eV (0.61 on average) were 25% off, and 100% had the right sign. So rev-vdW-DF2 missed our pass mark (0.2 eV and 25%, with differences under 50% off and 85% right in sign). Trends between faces are barely tested. No measured case had a halogen, a precursor or a large ligand, or was on Mo or a compound."], "members": [{"member": "Co(0001)", "rev-vdW-DF2": -0.99, "r²SCAN+rVV10": -1.02, "optB88-vdW": -0.91, "RPBE": 0.1}, {"member": "Ir(111)", "note": "In DFT 2 of its 3 starts didn't stay whole, and the lowest of those became Si(CH3)2* + H*, so this minimum may be a high and short-lived one, whose energy is no guide to how strongly the face binds it.", "rev-vdW-DF2": -0.85, "r²SCAN+rVV10": -1.03, "optB88-vdW": -0.89, "RPBE": 0.16}, {"member": "Mo(110)", "rev-vdW-DF2": -1.25, "r²SCAN+rVV10": -1.42, "optB88-vdW": -1.15, "RPBE": -0.23}, {"member": "Ni(111)", "rev-vdW-DF2": -1.08, "r²SCAN+rVV10": -1.16, "optB88-vdW": -1.01, "RPBE": 0.01}, {"member": "Pt(111)", "note": "In DFT 1 of its 2 starts didn't stay whole, and the lowest of those became Si(CH3)2* + H*, so this minimum may be a high and short-lived one, whose energy is no guide to how strongly the face binds it.", "rev-vdW-DF2": -1.03, "r²SCAN+rVV10": -1.22, "optB88-vdW": -1.08, "RPBE": 0.0}, {"member": "Ru(0001)", "rev-vdW-DF2": -1.59, "r²SCAN+rVV10": -1.89, "optB88-vdW": -1.45, "RPBE": -0.43}, {"member": "W(110)", "rev-vdW-DF2": -1.35, "r²SCAN+rVV10": -1.63, "optB88-vdW": -1.22, "RPBE": -0.35}], "agreement": {"margin": 0.05, "all methods but RPBE": {"on_each_member's_sign": {"agree": 7, "disagree": 0}, "on_each_pair's_order": {"agree": 18, "disagree": 0, "too_close_to_tell": 3}}, "all methods": {"on_each_member's_sign": {"agree": 3, "disagree": 2, "too_close_to_tell": 2}, "on_each_pair's_order": {"agree": 18, "disagree": 0, "too_close_to_tell": 3}}, "r²SCAN+rVV10 against rev-vdW-DF2": {"on_each_member's_sign": {"agree": 7, "disagree": 0}, "on_each_pair's_order": {"agree": 18, "disagree": 0, "too_close_to_tell": 3}, "mean_difference": -0.176, "mean_absolute_difference_as_percent_of_the_mean_size": 15.1, "mean_absolute_difference_in_changes_between_members_as_percent_of_their_mean_size": 38.9}, "optB88-vdW against rev-vdW-DF2": {"on_each_member's_sign": {"agree": 7, "disagree": 0}, "on_each_pair's_order": {"agree": 18, "disagree": 0, "too_close_to_tell": 3}, "mean_difference": 0.0614, "mean_absolute_difference_as_percent_of_the_mean_size": 7.5, "mean_absolute_difference_in_changes_between_members_as_percent_of_their_mean_size": 29.7}, "RPBE against rev-vdW-DF2": {"on_each_member's_sign": {"agree": 3, "disagree": 2, "too_close_to_tell": 2}, "on_each_pair's_order": {"agree": 19, "disagree": 0, "too_close_to_tell": 2}, "mean_difference": 1.06, "mean_absolute_difference_as_percent_of_the_mean_size": 90.9, "mean_absolute_difference_in_changes_between_members_as_percent_of_their_mean_size": 22.5}}}]}